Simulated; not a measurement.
{"series": "OH, at the vacancy that N133 leaves in a stack of Si₃N₄ on the polar faces of Al₀.₂₅Ga₀.₇₅N, and in stacks of the same bonding, by the channel's share of Al", "what_changes": "the channel's share of Al", "about": "These values are gathered from the members' own records, and the series may have further members that aren't given here. A pair of members is compared in the methods that have both. The methods disagree on it if two put it in opposite orders, each by more than any stated margin, and it's otherwise too close to tell if one is within that margin. Signs are counted likewise. A percentage is null where the mean size is within the margin. Agreement between methods doesn't show that they're right.", "quantities": [{"quantity": "the binding energy against the free atoms or radicals, in eV, with the Fermi level at mid-gap in the material that each member names", "methods_and_checks": [{"for": ["0%: a vacancy of N, with GaN"], "about": "Plane-wave PAW DFT, with waves that fade out about a cutoff of 510 eV and end at 561, the one k-point (¼, ¼, ¼) and 0.01 eV of Gaussian smearing. The meta-GGA r²SCAN and the screened hybrid HSE06 each relaxed all the atoms, at a fixed lattice. The learned potential PET-MAD proposed the forms. Each defect is in its lowest held charge, and a group such as OH is whole unless a note says otherwise. A layer's band edges are calculated apart, in the same functional on a k-mesh, and lined up by the potential at its inner atoms. They are the bulk material's, and lack a thin layer's confinement, though a monolayer's are those of the lone sheet. A crystal's have r²SCAN's shift from spin–orbit coupling, which nothing else has, and a glass's lie in the tails of its bands. Against 10 measured activation energies of H₂'s reaction with dangling bonds and of the H's loss, with zero-point terms, HSE06 was 0.35 eV off on average (16% of their size). That missed our marks, but beat predicting no change between like cases. The others' mean misses were: HISS 0.36 eV (17%), r²SCAN 0.39 eV (18%). At the Si and Ge of a channel, its barriers counted from H₂ in the gas were on average 0.33 eV too low (21%), and its energies to free an H atom 0.48 eV too high (18%). Some of the measured barriers count from H₂ dissolved in the oxide, which could move that first error by 0.1 eV (6%) either way. Those are all in Si, SiGe, SiC or SiO₂, and no other material's, passivant's or step's energy was checked. r²SCAN's anharmonic X–H stretches were on average 2.6% from 12 measured ones, some of them on free surfaces. That failed our check, as it did no better between like cases than predicting no change. Against 10 measured levels of dangling bonds at Si and SiC under SiO₂, HSE06 was 0.58 eV off on average (28% of the gap). That failed our check, as it did no better between like cases than predicting no change. On Si its +1/0 levels were on average 0.31 eV too low (28%), and its 0/−1 levels 0.13 eV too high (12%). On SiC those of a C adatom over a second-layer C, which may not be the measured centre, were 2.01 eV too high (62%). On the hollow site, which was tried afterwards, its +1/0 level was 0.43 eV too low (13%), and its 0/−1 level 0.92 eV too high (28%). Against 46 measured levels of main-group defects in bulk crystals, placed in the middle of such stacks' channels, HSE06 gave a value for 43, and was 0.13 eV off on average (7% of the gap). That missed our marks, but beat predicting no change between like cases. Against 24 measured levels of transition metals placed likewise, HSE06 was 0.18 eV off on average (13% of the gap). That passed our check. Against 9 measured levels in insulators, which are less surely assigned, HSE06 gave a value for 7, and was 0.54 eV off on average (8% of the insulator's calculated gap), mostly too low. That missed our marks, but beat predicting no change between like cases. Against 36 measured valence offsets at insulators, HSE06 was 0.73 eV off on average (36% of their size), mostly too low. That missed our marks, but beat predicting no change between like cases. HSE06's isotropic hyperfine couplings were a median of 22% from 9 measured ones. That missed our marks, but beat predicting no change between like cases. For Si₃N₄ on the polar faces of GaN, the HSE06 barrier for holes from amorphous Si₃N₄ into GaN, at its (0001) face, is 0.10 eV (23%) over the median of 4 laboratories' measurements, which span 1.6 eV. For Si₃N₄ on the polar faces of GaN, the HSE06 barrier for holes from GaN into amorphous Si₃N₄, at its (000-1) face, is 0.51 eV (11% of the latter layer's calculated gap) under the median of 2 laboratories' measurements. At the nitride's K centre (a dangling bond on Si with three N behind it), HSE06 had the neutral's spin on that Si, as measured, at 6 of 6 sites, and the measured negative U at 2 of 6 sites (with no value at 1). The mean of its two levels was 1.22 eV too low (27% of the gap). This is no independent check. "}, {"for": ["25%: a vacancy of N, with Al₀.₂₅Ga₀.₇₅N"], "about": "Plane-wave PAW DFT, with waves that fade out about a cutoff of 510 eV and end at 561, the one k-point (¼, ¼, ¼) and 0.01 eV of Gaussian smearing. The meta-GGA r²SCAN and the screened hybrid HSE06 each relaxed all the atoms, at a fixed lattice. The learned potential PET-MAD proposed the forms. Each defect is in its lowest held charge, and a group such as OH is whole unless a note says otherwise. A layer's band edges are calculated apart, in the same functional on a k-mesh, and lined up by the potential at its inner atoms. They are the bulk material's, and lack a thin layer's confinement, though a monolayer's are those of the lone sheet. A crystal's have r²SCAN's shift from spin–orbit coupling, which nothing else has, and a glass's lie in the tails of its bands. Against 10 measured activation energies of H₂'s reaction with dangling bonds and of the H's loss, with zero-point terms, HSE06 was 0.35 eV off on average (16% of their size). That missed our marks, but beat predicting no change between like cases. The others' mean misses were: HISS 0.36 eV (17%), r²SCAN 0.39 eV (18%). At the Si and Ge of a channel, its barriers counted from H₂ in the gas were on average 0.33 eV too low (21%), and its energies to free an H atom 0.48 eV too high (18%). Some of the measured barriers count from H₂ dissolved in the oxide, which could move that first error by 0.1 eV (6%) either way. Those are all in Si, SiGe, SiC or SiO₂, and no other material's, passivant's or step's energy was checked. r²SCAN's anharmonic X–H stretches were on average 2.6% from 12 measured ones, some of them on free surfaces. That failed our check, as it did no better between like cases than predicting no change. Against 10 measured levels of dangling bonds at Si and SiC under SiO₂, HSE06 was 0.58 eV off on average (28% of the gap). That failed our check, as it did no better between like cases than predicting no change. On Si its +1/0 levels were on average 0.31 eV too low (28%), and its 0/−1 levels 0.13 eV too high (12%). On SiC those of a C adatom over a second-layer C, which may not be the measured centre, were 2.01 eV too high (62%). On the hollow site, which was tried afterwards, its +1/0 level was 0.43 eV too low (13%), and its 0/−1 level 0.92 eV too high (28%). Against 46 measured levels of main-group defects in bulk crystals, placed in the middle of such stacks' channels, HSE06 gave a value for 43, and was 0.13 eV off on average (7% of the gap). That missed our marks, but beat predicting no change between like cases. Against 24 measured levels of transition metals placed likewise, HSE06 was 0.18 eV off on average (13% of the gap). That passed our check. Against 9 measured levels in insulators, which are less surely assigned, HSE06 gave a value for 7, and was 0.54 eV off on average (8% of the insulator's calculated gap), mostly too low. That missed our marks, but beat predicting no change between like cases. Against 36 measured valence offsets at insulators, HSE06 was 0.73 eV off on average (36% of their size), mostly too low. That missed our marks, but beat predicting no change between like cases. HSE06's isotropic hyperfine couplings were a median of 22% from 9 measured ones. That missed our marks, but beat predicting no change between like cases. For Si₃N₄ on the polar faces of Al₀.₂₅Ga₀.₇₅N, the HSE06 barrier for holes from Al₀.₂₅Ga₀.₇₅N into amorphous Si₃N₄, at its (0001) face, is 0.83 eV (19% of the latter layer's calculated gap) under one laboratory's measurement. For Si₃N₄ on the polar faces of Al₀.₂₅Ga₀.₇₅N, the HSE06 barrier for electrons from Al₀.₂₅Ga₀.₇₅N into amorphous Si₃N₄, at its (0001) face, is 0.70 eV (94%) over one laboratory's measurement. At the nitride's K centre (a dangling bond on Si with three N behind it), HSE06 had the neutral's spin on that Si, as measured, at 6 of 6 sites, and the measured negative U at 2 of 6 sites (with no value at 1). The mean of its two levels was 1.22 eV too low (27% of the gap). This is no independent check. "}], "members": [{"member": "0%: a vacancy of N, with GaN", "note": "At mid-gap HSE06 has the charge +1 when bare, and +2 with the passivant. In HSE06's charge +2 the group has come apart, as H294 has left it. In HSE06's charge +1 the group has come apart, as H294 has left it. In HSE06's charge 0 the group has come apart, as H294 has left it. With the passivant: In charge +1 the atoms ended in different forms in HSE06 and r²SCAN, so part of their difference is one of structure. With the passivant: In HSE06's charge +1 the H is still a proton, and the unpaired electron is centred on the stack's own Ga150. ", "HSE06": 6.02, "HISS": 6.36, "r²SCAN": 6.13}, {"member": "25%: a vacancy of N, with Al₀.₂₅Ga₀.₇₅N", "note": "At mid-gap HSE06 has the charge +1 when bare, and +2 with the passivant. In HSE06's charge +2 the group has come apart, as H294 has left it. In HSE06's charge +1 the group has come apart, as H294 has left it. In HSE06's charge 0 the group has come apart, as H294 has left it. With the passivant: In charge +1 the atoms ended in different forms in HSE06 and r²SCAN, so part of their difference is one of structure. With the passivant: In HSE06's charge +1 the H is still a proton, and the unpaired electron is centred on the stack's own Ga150. ", "HSE06": 5.95, "HISS": 6.29, "r²SCAN": 6.04}], "agreement": {"margin": 0.05, "all methods": {"on_each_member's_sign": {"agree": 2, "disagree": 0}, "on_each_pair's_order": {"agree": 1, "disagree": 0}}, "HISS against HSE06": {"on_each_member's_sign": {"agree": 2, "disagree": 0}, "on_each_pair's_order": {"agree": 1, "disagree": 0}, "mean_difference": 0.34, "mean_absolute_difference_as_percent_of_the_mean_size": 5.7, "mean_absolute_difference_in_changes_between_members_as_percent_of_their_mean_size": 0.0}, "r²SCAN against HSE06": {"on_each_member's_sign": {"agree": 2, "disagree": 0}, "on_each_pair's_order": {"agree": 1, "disagree": 0}, "mean_difference": 0.1, "mean_absolute_difference_as_percent_of_the_mean_size": 1.7, "mean_absolute_difference_in_changes_between_members_as_percent_of_their_mean_size": 28.6}}}, {"quantity": "the energy that passivation takes up, in eV, with atoms exchanged with their elements and the Fermi level at mid-gap in the material that each member names", "methods_and_checks": [{"for": ["0%: a vacancy of N, with GaN"], "about": "Plane-wave PAW DFT, with waves that fade out about a cutoff of 510 eV and end at 561, the one k-point (¼, ¼, ¼) and 0.01 eV of Gaussian smearing. The meta-GGA r²SCAN and the screened hybrid HSE06 each relaxed all the atoms, at a fixed lattice. The learned potential PET-MAD proposed the forms. Each defect is in its lowest held charge, and a group such as OH is whole unless a note says otherwise. A layer's band edges are calculated apart, in the same functional on a k-mesh, and lined up by the potential at its inner atoms. They are the bulk material's, and lack a thin layer's confinement, though a monolayer's are those of the lone sheet. A crystal's have r²SCAN's shift from spin–orbit coupling, which nothing else has, and a glass's lie in the tails of its bands. Against 10 measured activation energies of H₂'s reaction with dangling bonds and of the H's loss, with zero-point terms, HSE06 was 0.35 eV off on average (16% of their size). That missed our marks, but beat predicting no change between like cases. The others' mean misses were: HISS 0.36 eV (17%), r²SCAN 0.39 eV (18%). At the Si and Ge of a channel, its barriers counted from H₂ in the gas were on average 0.33 eV too low (21%), and its energies to free an H atom 0.48 eV too high (18%). Some of the measured barriers count from H₂ dissolved in the oxide, which could move that first error by 0.1 eV (6%) either way. Those are all in Si, SiGe, SiC or SiO₂, and no other material's, passivant's or step's energy was checked. r²SCAN's anharmonic X–H stretches were on average 2.6% from 12 measured ones, some of them on free surfaces. That failed our check, as it did no better between like cases than predicting no change. Against 10 measured levels of dangling bonds at Si and SiC under SiO₂, HSE06 was 0.58 eV off on average (28% of the gap). That failed our check, as it did no better between like cases than predicting no change. On Si its +1/0 levels were on average 0.31 eV too low (28%), and its 0/−1 levels 0.13 eV too high (12%). On SiC those of a C adatom over a second-layer C, which may not be the measured centre, were 2.01 eV too high (62%). On the hollow site, which was tried afterwards, its +1/0 level was 0.43 eV too low (13%), and its 0/−1 level 0.92 eV too high (28%). Against 46 measured levels of main-group defects in bulk crystals, placed in the middle of such stacks' channels, HSE06 gave a value for 43, and was 0.13 eV off on average (7% of the gap). That missed our marks, but beat predicting no change between like cases. Against 24 measured levels of transition metals placed likewise, HSE06 was 0.18 eV off on average (13% of the gap). That passed our check. Against 9 measured levels in insulators, which are less surely assigned, HSE06 gave a value for 7, and was 0.54 eV off on average (8% of the insulator's calculated gap), mostly too low. That missed our marks, but beat predicting no change between like cases. Against 36 measured valence offsets at insulators, HSE06 was 0.73 eV off on average (36% of their size), mostly too low. That missed our marks, but beat predicting no change between like cases. HSE06's isotropic hyperfine couplings were a median of 22% from 9 measured ones. That missed our marks, but beat predicting no change between like cases. For Si₃N₄ on the polar faces of GaN, the HSE06 barrier for holes from amorphous Si₃N₄ into GaN, at its (0001) face, is 0.10 eV (23%) over the median of 4 laboratories' measurements, which span 1.6 eV. For Si₃N₄ on the polar faces of GaN, the HSE06 barrier for holes from GaN into amorphous Si₃N₄, at its (000-1) face, is 0.51 eV (11% of the latter layer's calculated gap) under the median of 2 laboratories' measurements. At the nitride's K centre (a dangling bond on Si with three N behind it), HSE06 had the neutral's spin on that Si, as measured, at 6 of 6 sites, and the measured negative U at 2 of 6 sites (with no value at 1). The mean of its two levels was 1.22 eV too low (27% of the gap). This is no independent check. "}, {"for": ["25%: a vacancy of N, with Al₀.₂₅Ga₀.₇₅N"], "about": "Plane-wave PAW DFT, with waves that fade out about a cutoff of 510 eV and end at 561, the one k-point (¼, ¼, ¼) and 0.01 eV of Gaussian smearing. The meta-GGA r²SCAN and the screened hybrid HSE06 each relaxed all the atoms, at a fixed lattice. The learned potential PET-MAD proposed the forms. Each defect is in its lowest held charge, and a group such as OH is whole unless a note says otherwise. A layer's band edges are calculated apart, in the same functional on a k-mesh, and lined up by the potential at its inner atoms. They are the bulk material's, and lack a thin layer's confinement, though a monolayer's are those of the lone sheet. A crystal's have r²SCAN's shift from spin–orbit coupling, which nothing else has, and a glass's lie in the tails of its bands. Against 10 measured activation energies of H₂'s reaction with dangling bonds and of the H's loss, with zero-point terms, HSE06 was 0.35 eV off on average (16% of their size). That missed our marks, but beat predicting no change between like cases. The others' mean misses were: HISS 0.36 eV (17%), r²SCAN 0.39 eV (18%). At the Si and Ge of a channel, its barriers counted from H₂ in the gas were on average 0.33 eV too low (21%), and its energies to free an H atom 0.48 eV too high (18%). Some of the measured barriers count from H₂ dissolved in the oxide, which could move that first error by 0.1 eV (6%) either way. Those are all in Si, SiGe, SiC or SiO₂, and no other material's, passivant's or step's energy was checked. r²SCAN's anharmonic X–H stretches were on average 2.6% from 12 measured ones, some of them on free surfaces. That failed our check, as it did no better between like cases than predicting no change. Against 10 measured levels of dangling bonds at Si and SiC under SiO₂, HSE06 was 0.58 eV off on average (28% of the gap). That failed our check, as it did no better between like cases than predicting no change. On Si its +1/0 levels were on average 0.31 eV too low (28%), and its 0/−1 levels 0.13 eV too high (12%). On SiC those of a C adatom over a second-layer C, which may not be the measured centre, were 2.01 eV too high (62%). On the hollow site, which was tried afterwards, its +1/0 level was 0.43 eV too low (13%), and its 0/−1 level 0.92 eV too high (28%). Against 46 measured levels of main-group defects in bulk crystals, placed in the middle of such stacks' channels, HSE06 gave a value for 43, and was 0.13 eV off on average (7% of the gap). That missed our marks, but beat predicting no change between like cases. Against 24 measured levels of transition metals placed likewise, HSE06 was 0.18 eV off on average (13% of the gap). That passed our check. Against 9 measured levels in insulators, which are less surely assigned, HSE06 gave a value for 7, and was 0.54 eV off on average (8% of the insulator's calculated gap), mostly too low. That missed our marks, but beat predicting no change between like cases. Against 36 measured valence offsets at insulators, HSE06 was 0.73 eV off on average (36% of their size), mostly too low. That missed our marks, but beat predicting no change between like cases. HSE06's isotropic hyperfine couplings were a median of 22% from 9 measured ones. That missed our marks, but beat predicting no change between like cases. For Si₃N₄ on the polar faces of Al₀.₂₅Ga₀.₇₅N, the HSE06 barrier for holes from Al₀.₂₅Ga₀.₇₅N into amorphous Si₃N₄, at its (0001) face, is 0.83 eV (19% of the latter layer's calculated gap) under one laboratory's measurement. For Si₃N₄ on the polar faces of Al₀.₂₅Ga₀.₇₅N, the HSE06 barrier for electrons from Al₀.₂₅Ga₀.₇₅N into amorphous Si₃N₄, at its (0001) face, is 0.70 eV (94%) over one laboratory's measurement. At the nitride's K centre (a dangling bond on Si with three N behind it), HSE06 had the neutral's spin on that Si, as measured, at 6 of 6 sites, and the measured negative U at 2 of 6 sites (with no value at 1). The mean of its two levels was 1.22 eV too low (27% of the gap). This is no independent check. "}], "members": [{"member": "0%: a vacancy of N, with GaN", "note": "At mid-gap HSE06 has the charge +1 when bare, and +2 with the passivant. In HSE06's charge +2 the group has come apart, as H294 has left it. In HSE06's charge +1 the group has come apart, as H294 has left it. In HSE06's charge 0 the group has come apart, as H294 has left it. With the passivant: In charge +1 the atoms ended in different forms in HSE06 and r²SCAN, so part of their difference is one of structure. With the passivant: In HSE06's charge +1 the H is still a proton, and the unpaired electron is centred on the stack's own Ga150. ", "HSE06": -5.63, "HISS": -6.13, "r²SCAN": -5.68}, {"member": "25%: a vacancy of N, with Al₀.₂₅Ga₀.₇₅N", "note": "At mid-gap HSE06 has the charge +1 when bare, and +2 with the passivant. In HSE06's charge +2 the group has come apart, as H294 has left it. In HSE06's charge +1 the group has come apart, as H294 has left it. In HSE06's charge 0 the group has come apart, as H294 has left it. With the passivant: In charge +1 the atoms ended in different forms in HSE06 and r²SCAN, so part of their difference is one of structure. With the passivant: In HSE06's charge +1 the H is still a proton, and the unpaired electron is centred on the stack's own Ga150. ", "HSE06": -5.56, "HISS": -6.06, "r²SCAN": -5.59}], "agreement": {"margin": 0.05, "all methods": {"on_each_member's_sign": {"agree": 2, "disagree": 0}, "on_each_pair's_order": {"agree": 1, "disagree": 0}}, "HISS against HSE06": {"on_each_member's_sign": {"agree": 2, "disagree": 0}, "on_each_pair's_order": {"agree": 1, "disagree": 0}, "mean_difference": -0.5, "mean_absolute_difference_as_percent_of_the_mean_size": 8.9, "mean_absolute_difference_in_changes_between_members_as_percent_of_their_mean_size": 0.0}, "r²SCAN against HSE06": {"on_each_member's_sign": {"agree": 2, "disagree": 0}, "on_each_pair's_order": {"agree": 1, "disagree": 0}, "mean_difference": -0.04, "mean_absolute_difference_as_percent_of_the_mean_size": 0.7, "mean_absolute_difference_in_changes_between_members_as_percent_of_their_mean_size": 28.6}}}, {"quantity": "the level +2/+1 with the passivant, in eV over the valence edge of the material that each member names"}, {"quantity": "the level +2/0 with the passivant, in eV over the valence edge of the material that each member names"}, {"quantity": "the level +1/0 with the passivant, in eV over the valence edge of the material that each member names"}]}